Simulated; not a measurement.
{"formula": "Pd2Pt3Zn", "space_group": "Fddd", "property": "optical response and colour of a metal", "method": {"name": "r²SCAN", "program": "dft", "known_error": "In our tests on 21 metals, its reflectance near 633 nm missed the measured one by 4 percentage points in the median, but by 19 to 28 in copper, TiN and AuAl₂, and in an earlier test by 38 in VN."}, "notes": ["The spectrum is that of independent particles, without local fields or spin–orbit coupling. The free electrons' damping isn't calculated, but taken as 0.1 eV. The transitions between bands are smeared by 0.1 eV, and their lifetimes, which would smooth peaks and dips, are left out.", "A reflectance is a flat surface's at normal incidence, and the colour is that of its mirror reflection in daylight. They and ε are means over polarisations. The film is free-standing and has that mean ε, and the sunlight is AM1.5G. The sphere is far smaller than the wavelength, and a value for a range is a mean over photon energy.", "The lowest plasmon is taken as the first energy at which ε₁ rises through zero with an ε₂ under 2, or under 5 if that zero is sharp."], "caution": "The crystal's structure or ground state is in some doubt; see the notes after the results.", "structure": {"origin_choice": 2, "cell": {"a": 5.522, "b": 7.771, "c": 16.596}, "sites": [["Pd", "16g", 0.125, 0.125, 0.456], ["Pt", "8a", 0.125, 0.125, 0.125], ["Pt", "16g", 0.125, 0.125, 0.2904], ["Zn", "8b", 0.125, 0.125, 0.625]], "relaxed_in": "r²SCAN", "starting_structure": "a guess, made by putting other elements into another crystal's structure, and relaxing or resizing it with learned potentials"}, "values": {"unscreened_plasma_energy_of_free_electrons_eV": 4.01, "least_unscreened_plasma_energy_over_polarisations_eV": 3.53, "polarisation_of_plasmon_and_onset": "along a", "lowest_plasmon_eV": null, "interband_onset_eV": null, "reflectance_percent": {"450 nm": 64, "550 nm": 68, "633 nm": 71, "650 nm": 72}, "permittivity_at_633_nm": {"ε1": -15, "ε2": 19}, "interband_ε2": {"0.5 eV": 207, "0.75 eV": 105, "1 eV": 55, "1.25 eV": 39, "1.5 eV": 27, "2 eV": 19, "3 eV": 11, "5 eV": 5.1}, "plasmonic_quality_−ε1/ε2_at_633_nm": 0.78, "colour_CIELAB": {"L*": 86, "a*": 1, "b*": 4, "C*": 4}, "sunlight_absorbed_by_an_opaque_piece_percent": 26, "daylight_through_a_10_nm_film_percent": 22, "width_of_hyperbolic_range_eV": 0.0, "absorption_of_a_small_sphere_in_water_um2_per_um3": {"400 to 700 nm": 15, "700 to 1350 nm": 2.7}, "mean_interband_ε2_from_800_to_2500_nm": 75}, "ground_state": {"method": "r²SCAN", "program": "dft", "energy_above_hull_meV_per_atom": 0, "magnetic_order": "none"}, "notes_on_the_results": {"notes": ["The free electrons' plasma energy is 4.01 eV (4.5 along a, 3.9 along b and 3.5 along c). The plasmon is given for light polarised along a, where the crystal conducts best. That polarisation's ε₁ first rises through zero at 5.82 eV, but with an ε₂ of 4.4 that is too damped to count as a plasmon. With such a loss a zero counts only if its width is under a fifth of its energy, and this one's width is more than that energy. That polarisation has no plasmon up to 24 eV.", "For light polarised along a, the ε₂ of the transitions between bands is already over 1 at 0.3 eV, the lowest energy that is looked at, so no onset is given.", "At 633 nm, depending on the polarisation, it reflects 70% along a, 72% along b and 71% along c, a contrast of 2 points.", "The absorption of a small sphere of it in water has no strong, clear peak between 0.5 and 5 eV, but rises to 92 μm² per μm³ by 5 eV. The sphere's plasmon needs ε₁ near −3.5 and a small ε₂.", "From 6.76 eV to 7.15 eV, ε₁ is negative for one polarisation and positive for another, and that is the widest of several such stretches. But to count as hyperbolic it has to be larger in size than ε₂ in both, and no such range is 0.05 eV wide. Within that stretch it comes nearest at 6.92 eV, where ε is 0.20 + 4.7i along a, 0.11 + 4.8i along b and −0.09 + 4.6i along c.", "The remaining notes are on the crystal's structure and ground state.", "Learned potentials relaxed some other structures of this formula and put them higher, and DFT didn't calculate them, so one may still be lower."]}, "run_times": {"this_property": ["r²SCAN single point with independent-particle optics (12 atoms, 324 k-points, 209 bands, k·p interpolation between the k-points): 3.6 min on 4 vCPUs (AMD EPYC)."]}}